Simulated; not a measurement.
{"formula": "VRhIrGa", "space_group": "I-4m2", "property": "Mössbauer parameters", "of": {"nucleus": "193Ir"}, "method": {"name": "r²SCAN", "program": "dft", "known_error": "These runs use the DFT code's usual PAW data, as the ground state did."}, "notes": ["The hyperfine field rests on the calculated magnetic order, leaves out its orbital and dipolar parts, which can be as large, and isn't given as a value. It has hardly been tested at this nucleus, and may be several times off.", "Spin–orbit coupling is left out, which can move the gradients at and beside Ir. In our tests it moved some heavy elements' by next to nothing, and Bi's in Bi₂Se₃ by over half.", "The gradients are those of the magnetic state, whose order, uneven filling of the orbitals or slight distortion can give a site a gradient or an asymmetry that the structure's symmetry forbids.", "The line was fitted to shifts from −2.26 to +0.26 mm/s, so one outside that range may be further off.", "The remaining notes are on the crystal's structure and ground state.", "r²SCAN can give a metal moments that are too large, or that the real one lacks, and can choose the wrong order."], "values": {"sites": {"Ir": {"isomer_shift_mm_per_s": 0.3, "quadrupole_splitting_mm_per_s": 1.24, "Vzz_1e21_V_per_m2": 8.06, "asymmetry": 0.03, "Vzz_axis": "at 44° to its shortest bond (to V)", "contact_hyperfine_field_T": null}}}, "structure": {"cell": {"a": 3.961, "c": 6.984}, "sites": [["V", "2a", 0, 0, 0], ["Rh", "2c", 0, 0.5, 0.25], ["Ir", "2d", 0, 0.5, 0.75], ["Ga", "2b", 0, 0, 0.5]], "relaxed_in": "r²SCAN", "starting_structure": "a calculated one from the Alexandria database"}, "ground_state": {"method": "r²SCAN", "program": "dft", "energy_above_hull_meV_per_atom": 68, "magnetic_order": "ferromagnetic"}, "notes_on_the_results": {"notes": ["The parameters are for atoms at rest. Velocities are for the γ ray of 73 keV. The splitting has the sign of eQVzz, for the ground level's tabulated quadrupole moment Q of +751 mb (Stone, IAEA, INDC(NDS)-0833, 2021).", "At Ir the calculation gives a contact hyperfine field of −15.6 T, counted as positive along the crystal's net spin moment.", "By Löwdin's projections in the DFT code, Ir's d orbitals hold 8.02 electrons, and dxy + dx²−y² − (dxz + dyz)/2 − dz² is −0.03, with z along the axis of Vzz. These counts move charge from anions to cations, so they compare only between sites with like neighbours, and to about 0.03 electron. A positive imbalance makes Vzz more positive, but uneven p orbitals, which aren't counted, often outweigh it.", "The isomer shift is against Ir metal, from the density at the nucleus by a straight line that is fitted to the measured shifts of 7 sites. So few sites make the known error itself unsure, and five of them are complex ions, which we calculated in salts of our own choice."]}, "run_times": {"this_property": ["r²SCAN single point with electric field gradients (8 atoms, 3,600 k-points, spin-polarised): 98 s on 16 vCPUs (Intel Xeon).", "r²SCAN single point with electric field gradients on a coarser k-mesh as a check (8 atoms, 1,764 k-points, spin-polarised): 93 s on 16 vCPUs (Intel Xeon).", "r²SCAN single point (8 atoms, 2,304 k-points, spin-polarised): 2.1 min on 16 vCPUs (AMD EPYC).", "Together these used 85 vCPU-minutes."]}}